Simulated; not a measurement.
{"formula": "CaF2", "space_group": "Fm-3m", "property": "the elastic constants, and the bulk, shear and Young's moduli", "method": {"name": "small strains, starting from the crystal as relaxed in SCAN", "program": "VASP 6.6.1", "run_in": "SCAN", "as_run": ["VASP strained the relaxed crystal, in SCAN."], "in_general": "The cell is strained slightly along each independent direction, its atoms are relaxed, and the elastic constants are read from the stresses, in the ground state's own method and magnetic order. The moduli are Hill's means for a dense polycrystal at 0 K. They say how a perfect crystal gives at first, and nothing of when it yields or breaks. Our DFT code, VASP or ABINIT gives the forces and stresses, and our own scripts fit the constants to them. Outside our DFT code they also relax the atoms, and they correct VASP's stress for its cutoff."}, "notes": ["VASP strained the relaxed crystal, in SCAN."], "values": {"bulk_modulus_in_GPa": 93, "shear_modulus_in_GPa": 45, "Young's_modulus_in_GPa": 116}, "structure": {"cell": {"a": 5.415}, "sites": [["Ca", "4a", 0, 0, 0], ["F", "8c", 0.25, 0.25, 0.25]], "relaxed_in": "SCAN", "starting_structure": "a measured one from the Crystallography Open Database"}, "notes_on_the_results": {"notes": ["Elastic constants in GPa (atoms relaxed under strains of about 1%): C₁₁ = 176, C₁₂ = 51.4, C₄₄ = 35.8.", "A polycrystal, by Hill's mean: bulk modulus 93.1 GPa, shear modulus 44.8 GPa, Young's modulus 116 GPa, Poisson's ratio 0.29."]}, "run_times": {"this_calculation": ["The learned potential PET-OMat, finite-difference Hessian to precondition DFT's relaxation, 2 runs (3 atoms): 10 s each on 4 vCPUs (Intel Xeon).", "VASP, SCAN relaxation in a fixed cell for the elastic constants, 2 runs (3 atoms, 432 k-points, 2 steps): 70 s each on 4 vCPUs (AMD EPYC).", "Together these used 11 vCPU-minutes."]}}